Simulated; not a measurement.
{"formula": "CsHgAlF6", "space_group": "Imma", "property": "band gap under pressure", "method": {"name": "r²SCAN, from cells of slightly less and more volume with the shape and atoms relaxed, at 0 K", "program": "dft", "known_error": "In our tests of r²SCAN on nine mostly stiff crystals without moments, the gap's dE/d ln V was on average 1.0 eV from the measured one and its dE/dP 7 meV per GPa, though a soft crystal's error per GPa can be many times that."}, "notes": ["The slopes leave out spin–orbit coupling, which can change them.", "The remaining notes are on the crystal's structure and ground state.", "The gap of a halide in r²SCAN is typically 25 to 35% too narrow, by our tests.", "With spin–orbit coupling a gap in r²SCAN is usually too narrow, so it needn't be nearer the real one than the gap without."], "caution": "The crystal's structure or ground state is in some doubt; see the notes after the results.", "values": {"gap_slope_with_pressure_meV_per_GPa": 28.7, "gap_slope_with_log_volume_eV": -1.21, "least_direct_gap_slope_with_log_volume_eV": -1.21, "hydrostatic_bulk_modulus_GPa": 42.2}, "structure": {"cell": {"a": 7.695, "b": 7.279, "c": 10.292}, "sites": [["Cs", "4e", 0, 0.25, 0.6497], ["Hg", "4c", 0.25, 0.25, 0.25], ["Al", "4a", 0, 0, 0], ["F", "4e", 0, 0.25, 0.3553], ["F", "4e", 0, 0.25, 1.0121], ["F", "16j", 0.165, -0.0092, 0.1237]], "relaxed_in": "r²SCAN", "starting_structure": "a guess, made by putting other elements into a known structure and scaling its cell"}, "ground_state": {"method": "r²SCAN", "program": "dft", "energy_above_hull_meV_per_atom": 0, "band_gap_eV": 3.24, "band_gap_with_spin_orbit_eV": 3.11, "magnetic_order": "none"}, "notes_on_the_results": {"notes": ["With 2% less and more volume (steps of 0.02 in ln V), and the shape and atoms relaxed, the pressure changes by +0.89 and −0.79 GPa, which is a bulk modulus of 42.2 GPa. Each 1% of volume changes a by 0.39%, b by 0.24% and c by 0.37%.", "The r²SCAN gap changes by +24 meV when squeezed and by −24 meV when stretched, so dE/d ln V is −1.21 eV and dE/dP is 28.7 meV per GPa.", "The gap stays direct, so the least direct gap has nearly the same slope.", "The remaining notes are on the crystal's structure and ground state.", "The crystal's relaxation moved far from the starting structure."]}, "run_times": {"this_property": ["r²SCAN relaxation in a fixed cell, 6 runs (18 atoms, 5×5×5 k-mesh): from 6 s (3 steps) to 18 s (5 steps) on 16 vCPUs, summing to 74 s.", "r²SCAN single point with band energies, 3 runs (18 atoms, 45 k-points, bands at 37 k-points): 7 to 10 s each on 16 vCPUs (Intel Xeon), summing to 25 s.", "Together these used 26 vCPU-minutes."]}}